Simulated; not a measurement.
{"formula": "SmP5O14", "space_group": "P2_1/c", "property": "refractive index and optical absorption", "method": {"name": "r²SCAN by independent particles, moved to HSE06's gap, without excitons, local fields, phonons or spin–orbit coupling", "program": "our DFT code", "known_error": "We have no test with 4f electrons held in the core, and in our tests on 54 other crystals with direct gaps over 1.2 eV, it missed the refractive index measured below the gap by 3% on average."}, "notes": ["The 4f electrons of Sm are held in the core, so every transition from or to them is missing, and the real crystal can absorb light below these onsets.", "The onsets share the error of HSE06's gap. In our tests on 19 crystals other than halides to which it gave over 6 eV, HSE06 missed the measured gap, mostly an edge of absorption, by 0.65 eV on average, and was usually too narrow.", "The remaining notes are on the crystal's structure and ground state.", "Sm is calculated as trivalent, with its 4f electrons held in the core, so their moment and levels are left out. Its PAW file is pslibrary's, regenerated with an added f projector that was set by agreement with VASP.", "Sm's empty 4f level may really lie below the conduction band, and narrow the gap.", "The gap in r²SCAN is usually too narrow, unless a real 4f level lies inside it."], "caution": "The crystal's structure or ground state is in some doubt; see the notes after the results.", "structure": {"cell": {"a": 8.766, "b": 8.963, "c": 12.983, "beta": 90.64}, "sites": [["Sm", "4e", 0.2227, 0.1908, 0.0015], ["P", "4e", 0.0099, 0.5071, 0.7029], ["P", "4e", 0.1848, 0.745, 0.5], ["P", "4e", 0.2524, 0.5471, 0.1652], ["P", "4e", 0.2752, 0.5517, 0.8362], ["P", "4e", 0.492, 0.003, 0.8272], ["O", "4e", 0.0313, 0.6864, 0.9933], ["O", "4e", 0.0845, 0.119, 0.8515], ["O", "4e", 0.0883, 0.116, 0.1498], ["O", "4e", 0.0875, 0.5687, 0.2067], ["O", "4e", 0.1319, 0.6006, 0.7708], ["O", "4e", 0.2092, 0.5823, 0.4987], ["O", "4e", 0.2668, 0.0962, 0.3837], ["O", "4e", 0.2796, 0.0921, 0.609], ["O", "4e", 0.2752, 0.6932, 0.101], ["O", "4e", 0.295, 0.6851, 0.9128], ["O", "4e", 0.3606, 0.5794, 0.2588], ["O", "4e", 0.4139, 0.5818, 0.7647], ["O", "4e", 0.4164, 0.1158, 0.1237], ["O", "4e", 0.4223, 0.1242, 0.8876]], "relaxed_in": "r²SCAN", "starting_structure": "a calculated one from the Materials Project"}, "values": {"refractive_index_at_long_wavelengths": 1.61, "electronic_permittivity": 2.59, "refractive_index_at_589_nm": 1.62, "refractive_index_at_589_nm_by_polarisation": {"at 29° from c": 1.61, "at 29° from a": 1.61, "along b": 1.63}, "birefringence_at_long_wavelengths": 0.022, "birefringence_at_589_nm": 0.023, "abbe_number": 80, "onset_of_direct_absorption_at_1_per_μm_eV": 8.21, "onset_above_band_gap_eV": 0.67, "onset_of_direct_absorption_at_10_per_μm_eV": 8.68, "direct_absorption_at_589_nm_per_μm": 0, "efficiency_of_an_ideal_solar_cell_0.5_μm_thick_by_direct_absorption_percent": 0.0}, "ground_state": {"method": "r²SCAN", "program": "our DFT code", "energy_above_hull_meV_per_atom": 0, "magnetic_order_without_4f_moments": "none"}, "notes_on_the_results": {"notes": ["Every transition is moved up by 1.20 eV, which makes the least direct gap 7.54 eV, as in HSE06. That is also its band gap.", "The transition across r²SCAN's least direct gap, at Γ, is forbidden or nearly so: its Kane energy 2|p|²/m is under 0.01 eV. The first transition at that point whose mean Kane energy is 1 eV or more lies 0.87 eV higher.", "Direct absorption that is under 1 per μm, but can still matter in a thick piece, begins at the least direct gap of 7.54 eV.", "Some polarisation reaches 1 per μm at 8.17 eV, and at 8.33 eV all of them do, a spread of 0.16 eV. The first polarisation lies at 3° from a and the last nearly perpendicular to the ab plane, 87° apart.", "Up to 15 eV, the mean ε₂, smoothed by 0.1 eV, has a peak of 3.4 at 10.9 eV.", "The remaining notes are on the crystal's structure and ground state.", "Learned potentials relaxed some other structures of this formula and put them higher, and DFT didn't calculate them, so one may still be lower."]}, "run_times": {"this_property": ["Our DFT code, HSE06 single point with band energies (80 atoms, 4 k-points, bands at 4 k-points): 6.9 min on 32 vCPUs (Intel Xeon).", "Our DFT code, r²SCAN single point with independent-particle optics (80 atoms, 24 k-points, 12-point k-mesh for the optics, 499 bands, k·p interpolation between the k-points): 3.8 min on 16 vCPUs (Intel Xeon).", "Our DFT code, r²SCAN single point with independent-particle optics (80 atoms, 24 k-points, 1 k-point for the optics, 176 empty bands): 54 s on 16 vCPUs (AMD EPYC).", "Together these used 5.0 vCPU-hours."]}}